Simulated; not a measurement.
{"series": "Knocking atoms off Si(110), with one H on each top Si atom, then modified (added H: 12 in the cell, or 9.6 per nm²), along the normal", "what_changes": "the kicked atoms", "about": "These values are gathered from the members' own records, and the series may have further members that aren't given here. A pair of members is compared in the methods that have both. The methods disagree on it if two put it in opposite orders, each by more than any stated margin, and it's otherwise too close to tell if one is within that margin. Signs are counted likewise. A percentage is null where the mean size is within the margin. Agreement between methods doesn't show that they're right.", "quantities": [{"quantity": "the least kick that takes it off, in eV", "methods_and_checks": ["Molecular dynamics in r²SCAN in VASP, on few k-points, with each threshold found to within 3%. Where surfaces are compared, each has one site, chosen for its few bonds to the host, and beside a foreign atom if any is. It needn't be the easiest site. A group's atoms all get the same velocity, and the threshold for a recoil of just one of them could be quite different. A sample was searched again in other functionals. Three thresholds in r²SCAN were checked against electron-beam damage. A threshold's largest part is the energy to free an atom, which was checked by 24 elements' cohesive energies, without zero-point or spin–orbit terms. In r²SCAN those are a mean of 0.36 eV (6%) off, and the differences between elements 0.51 eV (25%), of which 94% have the right sign. The three thresholds meet the marks that were set beforehand, but those differences miss theirs, of 20%, so a comparison between elemental solids is rough."], "members": [{"member": "H from atom 84, with 1 bond to Si", "r²SCAN": 3.83}, {"member": "SiH₃ from atom 70, with 1 bond to Si", "note": "Its own record lists doubts.", "r²SCAN": 8.07}]}, {"quantity": "the frozen removal energy, in eV", "methods_and_checks": ["In VASP, on few k-points. The energy to take the kicked atoms far away with every atom frozen, theirs and the slab's, as single points on the r²SCAN structure. The slab and the free atoms are each neutral, and each the lowest that a few starting spins led to. The other methods start from r²SCAN's electronic states, and only rVV10 has long-range dispersion. Nothing relaxes, so it's more than a desorption energy. It can't be measured."], "members": [{"member": "H from atom 84, with 1 bond to Si", "r²SCAN": 3.72, "r²SCAN+rVV10": 3.73, "PBEsol": 3.77, "RPBE": 3.6, "HSE06": 3.71}, {"member": "SiH₃ from atom 70, with 1 bond to Si", "note": "Its own record lists doubts.", "r²SCAN": 3.18, "r²SCAN+rVV10": 3.34, "PBEsol": 3.39, "RPBE": 2.85, "HSE06": 3.19}], "agreement": {"margin": 0.1, "all methods": {"on_each_member's_sign": {"agree": 2, "disagree": 0}, "on_each_pair's_order": {"agree": 1, "disagree": 0}}, "r²SCAN+rVV10 against r²SCAN": {"on_each_member's_sign": {"agree": 2, "disagree": 0}, "on_each_pair's_order": {"agree": 1, "disagree": 0}, "mean_difference": 0.085, "mean_absolute_difference_as_percent_of_the_mean_size": 2.5, "mean_absolute_difference_in_changes_between_members_as_percent_of_their_mean_size": 27.8}, "PBEsol against r²SCAN": {"on_each_member's_sign": {"agree": 2, "disagree": 0}, "on_each_pair's_order": {"agree": 1, "disagree": 0}, "mean_difference": 0.13, "mean_absolute_difference_as_percent_of_the_mean_size": 3.8, "mean_absolute_difference_in_changes_between_members_as_percent_of_their_mean_size": 29.6}, "RPBE against r²SCAN": {"on_each_member's_sign": {"agree": 2, "disagree": 0}, "on_each_pair's_order": {"agree": 1, "disagree": 0}, "mean_difference": -0.225, "mean_absolute_difference_as_percent_of_the_mean_size": 6.5, "mean_absolute_difference_in_changes_between_members_as_percent_of_their_mean_size": 38.9}, "HSE06 against r²SCAN": {"on_each_member's_sign": {"agree": 2, "disagree": 0}, "on_each_pair's_order": {"agree": 1, "disagree": 0}, "mean_difference": 0.0, "mean_absolute_difference_as_percent_of_the_mean_size": 0.3, "mean_absolute_difference_in_changes_between_members_as_percent_of_their_mean_size": 3.7}}}]}